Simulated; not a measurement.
{"formula": "Rb3CeF6", "space_group": "Fm-3m", "property": "relaxed structure and formation energy", "method": {"name": "r²SCAN+U (U = 1 eV on Ce)", "program": "dft", "known_error": "On oxides and halides of Ce and uranium in our tests, it missed measured formation enthalpies by 0.04 eV per atom on average."}, "notes": ["A learned potential took the relaxation's first steps, and DFT finished it. No distortion of lower symmetry was looked for, except any that an order of spins or orbitals brings, so the crystal may be unstable against one.", "The hull is built from a list of measured and predicted phases of these elements, in the same method. Most of those were relaxed by a learned potential and then loosely by DFT, which in a few left the potential's cell as it was.", "The energies of the metals with a U, and of O₂, F₂ and Cl₂, each have a shift that is fitted to measured formation enthalpies.", "In our tests on fluorides of Cr and Co, the method favoured the metal's higher valence by about 0.2 eV per metal atom, which bears on the energy above the hull.", "A label such as Rb1 counts that element's sites, in the structure's order.", "The formation energy is relative to bcc Rb, Ce's fitted energy and F₂'s fitted energy.", "A real form can lie above another if it is made at high pressure or temperature. DFT can also misrank two forms, as r²SCAN puts rutile above anatase, and hcp Co above bcc.", "The electrons with a U may settle in several states, and this is the lowest that a search found in this cell. The moment on Ce is the spin alone, without the orbital moment, which opposes the spin and is usually larger.", "In our tests on UO₂, CeO₂ and CeF₃, the gap in r²SCAN+U was about 1 to 3 eV too narrow (against the measured gaps in Chen and Kaltsoyannis, J. Phys. Chem. C 126, 11426, 2022; Lukens et al., Chemical Science, 2023; and Itoh et al., Journal of Luminescence, 2009).", "r²SCAN+U can choose the wrong magnetic order, or give one to a crystal that really has none."], "caution": "Some of these results are doubtful; see the notes after them.", "values": {"formation_energy_eV_per_atom": -3.446, "energy_above_hull_meV_per_atom": 106, "band_gap_eV": 1.34, "gap_is_direct": true, "least_direct_gap_eV": 1.34, "density_g_per_cm3": 3.58, "volume_Å3_per_atom": 23.67, "magnetic_order": "ferromagnetic", "kind_of_order_is_decided_in_this_method": false, "net_moment_μB_per_formula_unit": 1.0, "dimensions_of_bonding": 3, "is_polar": false, "nearest_neighbours_Å": {"Ce–F": 2.28, "Rb–F": 2.63}, "neighbours": {"Rb1": "6 F at 2.63 Å [RbF₆ octahedron]", "Rb2": "12 F at 3.48 Å [RbF₁₂ cuboctahedron]", "Ce": "6 F at 2.28 Å [CeF₆ octahedron]", "F": "1 Ce at 2.28 Å and 5 Rb (1 at 2.63 and 4 at 3.48 Å)"}, "lowest_mixture_of_other_formulas": [{"formula": "Rb2CeF5", "space_group": "Pnma", "share_of_atoms": 0.8, "formation_energy_eV_per_atom": -3.719, "structure_is_from": "Alexandria"}, {"formula": "RbF", "space_group": "Fm-3m", "share_of_atoms": 0.2, "formation_energy_eV_per_atom": -2.881, "structure_is_from": "the Materials Project"}], "energy_above_that_mixture_meV_per_atom": 106}, "structure": {"cell": {"a": 9.819}, "sites": [["Rb", "4a", 0, 0, 0], ["Rb", "8c", 0.25, 0.25, 0.25], ["Ce", "4b", 0.5, 0.5, 0.5], ["F", "24e", 0.2679, 0, 0]], "relaxed_in": "r²SCAN+U (U = 1 eV on Ce)", "before_relaxation": {"source": "a calculated one from the Materials Project", "space_group": "Fm-3m", "cell": {"a": 9.938}, "sites": [["Rb", "4a", 0, 0, 0], ["Rb", "8c", 0.25, 0.25, 0.25], ["Ce", "4b", 0.5, 0.5, 0.5], ["F", "24e", 0.2697, 0, 0]]}}, "notes_on_the_results": {"notes": ["The lowest orders that were compared lie within 1 meV per magnetic atom of each other, so in this method the crystal would order only below about 10 K, if at all, unless other pairs of spins couple more strongly.", "Another structure of this formula, one from Alexandria in space group P2_1/c, lies 80 meV per atom below the crystal. That structure has a formation energy of −3.526 eV per atom and 22.0 Å³ per atom, and is listed with 20 atoms in its primitive cell. On its own mesh of k-points, that structure's gap is 2.2 eV in r²SCAN+U (a full calculation may find another magnetic order, and a gap that differs by about 1 eV).", "The relaxed crystal is itself among the listed phases, one from the Materials Project, and the Materials Project or the COD lists a sample in its space group.", "The magnetic order is undecided, since the lowest states are too close to rank with confidence.", "Occupations of the f shells' natural orbitals, out of 1 for each spin, with U = 1 eV on Ce: Ce, majority 1.00, 0.03 × 3, 0.01 × 3 and minority 0.03 × 3, 0.01 × 3, 0.00.", "The band gap is direct, at Γ. Both edges of the gap belong to the majority spin. The valence bands are as high at W, to within 0.01 eV."]}, "run_times": {"relaxation_and_ground_state": ["r²SCAN+U single point, 9 runs: from 5 s (10 atoms, 4×4×4 k-mesh, light settings) to 27 s (20 atoms, 32 k-points, spin-polarised, light settings) on 4 vCPUs (AMD EPYC), summing to 2.2 min.", "r²SCAN+U single point (20 atoms, 108 k-points, spin-polarised): 33 s on 16 vCPUs (AMD EPYC).", "r²SCAN+U search for the lowest filling of the orbitals, 2 runs (10 atoms, 16 k-points, spin-polarised, light settings): 6 to 7 s each on 4 vCPUs (AMD EPYC).", "r²SCAN+U relaxation (10 atoms, 4×4×4 k-mesh, spin-polarised, 4 steps): 37 s on 4 vCPUs (AMD EPYC).", "r²SCAN+U single point with band energies, 2 runs (10 atoms, 6×6×6 k-mesh, spin-polarised): 21 s (bands at 12 k-points) and 26 s (bands at 21 k-points) on 4 vCPUs (AMD EPYC).", "Together these used 24 vCPU-minutes."]}}